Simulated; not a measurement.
{"formula": "SmCoO3", "space_group": "Pnma", "property": "surface energy and band edges", "of": {"face": "(0 1 0)", "terminations": ["half a plane of O, with Co at 0.32 Å beneath it as cut", "half a plane of O, with SmO at 1.56 Å beneath it as cut"]}, "method": {"name": "r²SCAN+U (U = 2.3 eV on Co) on a slab", "program": "our DFT code"}, "notes": ["The cut leaves half of one plane on each side, and a face that ends in a whole plane can have very different values.", "The cut breaks 17.7 Sm–O (2.33 to 2.62 Å) and 14.2 Co–O (1.92 to 1.93 Å) bonds per nm², for the two new faces together.", "The slab's two sides differ, so its energy and stress are their means, and any pair of numbers is in the order of the terminations.", "With a U, the d or f electrons at a face may have several states, and no other was sought.", "The slab is bare and stoichiometric. A learned potential (PET-OMat) chose its cut.", "The remaining notes are on the crystal's structure and ground state.", "Sm is calculated as trivalent, with its 4f electrons held in the core, so their moment and levels are left out. Its PAW file is pslibrary's, regenerated with an added f projector that was set by agreement with VASP.", "Sm's empty 4f level may really lie below the conduction band, and narrow the gap.", "In a compound of low-spin Fe, Co or Ni without moments, the gap in r²SCAN+U can be too wide as well as too narrow."], "caution": "Some of these results are doubtful; see the notes after them.", "structure": {"cell": {"a": 5.359, "b": 7.49, "c": 5.271}, "sites": [["Sm", "4c", 0.0505, 0.25, 0.4888], ["Co", "4a", 0, 0, 0], ["O", "4c", 0.4858, 0.25, 0.5797], ["O", "8d", 0.2094, 0.5421, 0.7082]], "relaxed_in": "r²SCAN+U (U = 2.3 eV on Co)", "starting_structure": "a measured one from the Crystallography Open Database", "slab": {"atoms": 120, "thickness_A": 22.5, "surface_cell": {"a": 5.36, "b": 10.54, "gamma": 90.0}}}, "values": {"mean_surface_energy_J_per_m2": null, "ionisation_energy_eV": null, "electron_affinity_eV": null}, "ground_state": {"method": "r²SCAN+U", "program": "our DFT code", "energy_above_hull_meV_per_atom": 0, "magnetic_order_without_4f_moments": "none"}, "notes_on_the_results": {"notes": ["As cut, the slab has an electric field inside, from a polar cut or from charge that passes between its sides, and it wasn't relaxed. Another termination of this face needn't have one. Such a field tilts a slab's levels, and makes its energy depend on its thickness. So its figures are unreliable, and none is given as a value."], "on_the_method": {"known_error": "None applies, since it gives no value."}}, "run_times": {"this_property": ["The learned potential PET-OMat, first guess at the structure, which DFT may not use (20 atoms): 10 s on 4 vCPUs (AMD EPYC).", "The learned potential PET-OMat, screening and relaxations of candidate slabs, 3 runs (at most 128 atoms): from 1.9 min (1 face) to 7.1 min (12 faces) on 16 vCPUs, summing to 11 min.", "Our DFT code, r²SCAN+U relaxation in a fixed cell, 6 runs (cell with vacuum): from 35 s to 1.9 min (both of those: 60 atoms, 12 k-points, 5 steps) on 16 vCPUs, summing to 6.7 min.", "Our DFT code, r²SCAN+U single point, 12 runs: from 19 s (80 atoms, 6 k-points, cell with vacuum) to 11 min (120 atoms, 66 k-points, cell with vacuum) on 16 vCPUs, summing to 23 min.", "Our DFT code, r²SCAN+U single point, 7 runs: from 8 s (20 atoms, 60 k-points) to 60 s (40 atoms, 9 k-points, cell with vacuum) on 4 vCPUs, summing to 3.1 min.", "Our DFT code, r²SCAN+U single point with band energies, 3 runs (cell with vacuum): from 84 s (60 atoms, 16 k-points, bands at 28 k-points) to 3.5 min (120 atoms, 6 k-points, bands at 17 k-points) on 16 vCPUs (Intel Xeon), summing to 6.5 min.", "Our DFT code, r²SCAN+U single point with band energies, 2 runs (20 atoms, bands at 1 k-point): 10 s (54 k-points) and 10 s (32 k-points) on 4 vCPUs (AMD EPYC).", "Our DFT code, HSE06 single point with band energies (20 atoms, 54 k-points, bands at 4 k-points): 3.6 min on 16 vCPUs (Intel Xeon).", "Our DFT code, HSE06 single point (80 atoms, 4 k-points, cell with vacuum): 28 min on 32 vCPUs (AMD EPYC).", "Our DFT code, HSE06 single point, 2 runs (40 atoms, cell with vacuum): 6.6 min (6 k-points) and 8.3 min (9 k-points) on 16 vCPUs (AMD EPYC).", "Together these used 33 vCPU-hours.", "These runs were for 5 cuts of its faces together."]}}